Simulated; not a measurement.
{"formula": "Gd5Co2O12", "space_group": "P1", "property": "electric field gradients and quadrupole couplings", "method": {"name": "r²SCAN+U (U = 2.3 eV on Co)", "program": "dft", "known_error": "In our tests on 74 crystals, none a known magnet or with a U, 83 quadrupole couplings lay typically 10% from the measured ones, but small ones can be far off, and in four salts with nearly degenerate d orbitals Fe's Mössbauer splittings were mostly 1.6 to 3 times too large."}, "notes": ["The gradients are for atoms at rest. Vzz is the tensor's principal value of largest size. A coupling is the size of eQVzz/h, for the isotope's tabulated quadrupole moment Q (Stone, IAEA, INDC(NDS)-0833, 2021). A site's number counts its element's sites in the structure's order.", "Spin–orbit coupling is left out, which can move the gradients at and beside Gd. In our tests it moved some heavy elements' by next to nothing, and Bi's in Bi₂Se₃ by over half.", "The gradients are those of the magnetic state, whose order, uneven filling of the orbitals or slight distortion can give a site a gradient or an asymmetry that the structure's symmetry forbids. Where it makes a site's atoms differ, the largest is given. An NQR line leaves out the hyperfine field of that order, which would split it.", "The remaining notes are on the crystal's structure and ground state.", "In our tests on oxides, the gap in r²SCAN with a U missed measured ones by 0.5 eV on average, and was about as often too wide as too narrow.", "r²SCAN+U can choose the wrong magnetic order, or give one to a crystal that really has none.", "With a U, an order of the d orbitals can distort a crystal far more than it really does."], "caution": "Some of these results are doubtful; see the notes after them.", "structure": {"cell": {"a": 5.775, "b": 6.782, "c": 7.267, "alpha": 105.43, "beta": 90.08, "gamma": 115.19}, "sites": [["Gd", "1a", 0, 0, 0], ["Gd", "1a", 0.0021, 0.9984, 0.5195], ["Gd", "1a", 0.3084, 0.6129, 0.6649], ["Gd", "1a", 0.6132, 0.2284, 0.3279], ["Gd", "1a", 0.6171, 0.2271, 0.8083], ["Co", "1a", 0.0557, 0.6131, 0.1647], ["Co", "1a", 0.5429, 0.6144, 0.1635], ["O", "1a", 0.2052, 0.9299, 0.2398], ["O", "1a", 0.2123, 0.9211, 0.7435], ["O", "1a", 0.3007, 0.6155, 0.3311], ["O", "1a", 0.3052, 0.6119, 0.9938], ["O", "1a", 0.4048, 0.3084, 0.5877], ["O", "1a", 0.408, 0.3069, 0.0882], ["O", "1a", 0.7094, 0.9175, 0.7402], ["O", "1a", 0.7156, 0.9208, 0.2404], ["O", "1a", 0.7992, 0.6126, 0.337], ["O", "1a", 0.8051, 0.6139, 0.9941], ["O", "1a", 0.8895, 0.2967, 0.0862], ["O", "1a", 0.9043, 0.3053, 0.5851]], "relaxed_in": "r²SCAN+U (U = 2.3 eV on Co)", "starting_structure": "a guess, made by putting other elements into another crystal's structure, and relaxing or resizing it with learned potentials"}, "values": {"sites": {"Gd1": {"Vzz_1e21_V_per_m2": 4.11, "asymmetry": 0.86, "isotope": "155Gd", "quadrupole_coupling_size_MHz": 126, "highest_NQR_line_MHz": 70.5}, "Gd2": {"Vzz_1e21_V_per_m2": 2.72, "asymmetry": 0.66, "isotope": "155Gd", "quadrupole_coupling_size_MHz": 83.6, "highest_NQR_line_MHz": 44.7}, "Gd3": {"Vzz_1e21_V_per_m2": -25.8, "asymmetry": 0.56, "isotope": "155Gd", "quadrupole_coupling_size_MHz": 794, "highest_NQR_line_MHz": 417}, "Gd4": {"Vzz_1e21_V_per_m2": 3.57, "asymmetry": 0.59, "isotope": "155Gd", "quadrupole_coupling_size_MHz": 110, "highest_NQR_line_MHz": 57.9}, "Gd5": {"Vzz_1e21_V_per_m2": 2.82, "asymmetry": 0.49, "isotope": "155Gd", "quadrupole_coupling_size_MHz": 86.5, "highest_NQR_line_MHz": 44.9}, "Co1": {"Vzz_1e21_V_per_m2": -14.6, "asymmetry": 0.5, "Vzz_axis": "towards a neighbouring O", "isotope": "59Co", "quadrupole_coupling_size_MHz": 148, "highest_NQR_line_MHz": 30.9}, "Co2": {"Vzz_1e21_V_per_m2": 8.85, "asymmetry": 0.5, "Vzz_axis": "towards a neighbouring O", "isotope": "59Co", "quadrupole_coupling_size_MHz": 89.9, "highest_NQR_line_MHz": 18.8}, "O1": {"Vzz_1e21_V_per_m2": 9.29, "asymmetry": 0.33, "isotope": "17O", "quadrupole_coupling_size_MHz": 5.75, "highest_NQR_line_MHz": 1.69}, "O2": {"Vzz_1e21_V_per_m2": -1.0, "asymmetry": 0.43, "isotope": "17O", "quadrupole_coupling_size_MHz": 0.618, "highest_NQR_line_MHz": 0.179}, "O3": {"Vzz_1e21_V_per_m2": -11.2, "asymmetry": 0.48, "isotope": "17O", "quadrupole_coupling_size_MHz": 6.95, "highest_NQR_line_MHz": 2.0}, "O4": {"Vzz_1e21_V_per_m2": -10.0, "asymmetry": 0.61, "isotope": "17O", "quadrupole_coupling_size_MHz": 6.2, "highest_NQR_line_MHz": 1.75}, "O5": {"Vzz_1e21_V_per_m2": -1.01, "asymmetry": 0.75, "isotope": "17O", "quadrupole_coupling_size_MHz": 0.627, "highest_NQR_line_MHz": 0.173}, "O6": {"Vzz_1e21_V_per_m2": 9.48, "asymmetry": 0.27, "isotope": "17O", "quadrupole_coupling_size_MHz": 5.87, "highest_NQR_line_MHz": 1.74}, "O7": {"Vzz_1e21_V_per_m2": -0.95, "asymmetry": 0.94, "isotope": "17O", "quadrupole_coupling_size_MHz": 0.588, "highest_NQR_line_MHz": 0.157}, "O8": {"Vzz_1e21_V_per_m2": 9.21, "asymmetry": 0.18, "isotope": "17O", "quadrupole_coupling_size_MHz": 5.7, "highest_NQR_line_MHz": 1.7}, "O9": {"Vzz_1e21_V_per_m2": -9.49, "asymmetry": 0.61, "isotope": "17O", "quadrupole_coupling_size_MHz": 5.88, "highest_NQR_line_MHz": 1.66}, "O10": {"Vzz_1e21_V_per_m2": -8.92, "asymmetry": 0.62, "isotope": "17O", "quadrupole_coupling_size_MHz": 5.52, "highest_NQR_line_MHz": 1.56}, "O11": {"Vzz_1e21_V_per_m2": 9.26, "asymmetry": 0.39, "isotope": "17O", "quadrupole_coupling_size_MHz": 5.73, "highest_NQR_line_MHz": 1.67}, "O12": {"Vzz_1e21_V_per_m2": -1.03, "asymmetry": 0.46, "isotope": "17O", "quadrupole_coupling_size_MHz": 0.639, "highest_NQR_line_MHz": 0.185}}}, "ground_state": {"method": "r²SCAN+U", "program": "dft", "energy_above_hull_meV_per_atom": 28, "magnetic_order": "ferrimagnetic", "kind_of_order_is_decided_in_this_method": false}, "notes_on_the_results": {"notes": ["By Löwdin's projections, Co1's d orbitals hold 7.07 electrons, and dxy + dx²−y² − (dxz + dyz)/2 − dz² is −0.53, with z along the axis of Vzz; Co2's d orbitals hold 6.98 electrons, and dxy + dx²−y² − (dxz + dyz)/2 − dz² is +0.45, with z along the axis of Vzz. These counts move charge from anions to cations, so they compare only between sites with like neighbours, and to about 0.03 electron. A positive imbalance makes Vzz more positive, but uneven p orbitals, which aren't counted, often outweigh it.", "The gradient at Gd1, Gd2, Gd3, Gd4 and Gd5 is less sure than the known error says: in our tests on three metals, Gd's was 0.4 to 1.6 times the measured one.", "Where the asymmetry is near 1, Vzz's sign and axis say little.", "The remaining notes are on the crystal's structure and ground state.", "The crystal's structure is within 0.1 Å of space group C2.", "The crystal's relaxation began in space group C2/m with 19 atoms in the primitive cell, and didn't keep that symmetry.", "The magnetic order is undecided, since the order that was lowest in rougher runs has no final run on this structure.", "The pattern of the opposed spins is in doubt, since the order that was lowest in rougher runs seems to lack a change of structure by which the ground state gained.", "The electrons with a U may settle in several states, and this is the lowest that a search found in this cell."]}, "run_times": {"this_property": ["r²SCAN+U single point with electric field gradients (19 atoms, 180 k-points, spin-polarised): 5.6 min on 16 vCPUs (Intel Xeon).", "r²SCAN+U single point (19 atoms, 180 k-points, spin-polarised): 6.3 min on 16 vCPUs (Intel Xeon).", "Together these used 3.2 vCPU-hours."]}}